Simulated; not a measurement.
{"formula": "Rb2PdBr6", "space_group": "Fm-3m", "property": "effective masses", "method": {"name": "r²SCAN+rVV10 without spin–orbit coupling or phonons, as the bare bands' conductivity masses, averaged over each edge's carriers at 300 K", "program": "The DFT code and BoltzTraP2 26.3.1"}, "notes": ["The distance to the next band is the least at one k-point, among the states within 0.1 eV of the edge.", "Spin–orbit coupling splits a degenerate valence top, and in our tests on nine cubic crystals made the holes' density-of-states mass 1.8 times lighter."], "caution": "Some of these results are doubtful; see the notes after them.", "structure": {"cell": {"a": 10.308}, "sites": [["Rb", "8c", 0.25, 0.25, 0.25], ["Pd", "4a", 0, 0, 0], ["Br", "24e", 0.241, 0, 0]], "relaxed_in": "r²SCAN+rVV10", "starting_structure": "a calculated one from the Materials Project"}, "values": {"electron_mass_mₑ": 0.46, "electron_density_of_states_mass_mₑ": 0.91, "effective_density_of_conduction_states_at_300_K_per_cm3": 2.2e+19, "conduction_bottom_at": "X", "distance_to_the_next_conduction_band_eV": 1.03, "hole_mass_mₑ": 1.4, "hole_density_of_states_mass_mₑ": 5.5, "effective_density_of_valence_states_at_300_K_per_cm3": 3.3e+20, "valence_top_at": "Γ", "distance_to_the_next_valence_band_eV": 0.0}, "ground_state": {"method": "r²SCAN+rVV10", "program": "dft", "energy_above_hull_meV_per_atom": 0, "magnetic_order": "none"}, "notes_on_the_results": {"notes": ["Three bands meet at the valence top.", "The gap of these bands, 0.57 eV, is well under HSE06's with spin–orbit coupling, 1.23, so their edges may be other states than the real ones, or have other shapes.", "The remaining notes are on the crystal's structure and ground state.", "In our tests on compounds of Rh, Ir, Pd, Pt or Au with oxygen or a halogen, so narrow a gap in r²SCAN+rVV10 was typically 45 to 65% narrower than HSE06's, which may itself be too wide."], "on_the_method": {"known_error": "These bands' gap is far from HSE06's, which our tests don't cover, and a light band's mass can then be off by a factor of two or more."}}, "run_times": {"this_property": ["r²SCAN+rVV10 single point with band energies, 2 runs (9 atoms, 5×5×5 k-mesh): 9 s (bands at 16 k-points) and 9 s (bands at 3 k-points) on 4 vCPUs (AMD EPYC).", "r²SCAN+rVV10 single point with band energies, 4 runs (9 atoms, 5×5×5 k-mesh): from 10 s (bands at 88 k-points) to 11 s (bands at 320 k-points) on 16 vCPUs (AMD EPYC), summing to 43 s.", "BoltzTraP2, band interpolation and Boltzmann transport (9 atoms, 7 bands, 225 irreducible k-points): 8 s on 4 vCPUs (AMD EPYC).", "Together these used 13 vCPU-minutes."]}}